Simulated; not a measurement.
{"property": "formation energy and charge levels of a defect in a 2D semiconductor or insulator", "host": "monolayer SnS₂ (1T)", "formula": "SnS2", "defect": "Pt on a site of Sn", "symbol": "Pt_Sn", "series": ["Atoms on a site of Sn, in monolayer SnS₂, with what is put in changing", "Monolayers with Pt on the site of a cation, with the host changing"], "method": "Plane-wave PAW DFT in our DFT code, on a free-standing monolayer that repeats only in its plane, with no symmetry and no vibrations. r²SCAN+rVV10 made 62 rough relaxations in a cell of 36 sites at one k-point, from different sites, remade bonds, random moves and net spins, and from the lowest neutral shapes among 120 relaxations in a learned potential. The search had no starts from the learned potential PET-MAD. In 3,051 other cases its starts gave a neutral form over 0.1 eV (4% of a typical gap) below the other first starts' in 1.0%, and such a form of another defect in 2.4%. That test covered only neutral states. r²SCAN+rVV10 relaxed the lowest few at each charge in the main cell of 108 sites at Γ, and HSE06, which has no dispersion here, relaxed the lowest few of those, and each charge's shape at the next. r²SCAN+rVV10 also tried HSE06's lowest. rev-vdW-DF2 relaxed only r²SCAN+rVV10's lowest, or failing that HSE06's. Each of these three functionals has its own lattice, which is held. Forces were brought under 0.025 eV/Å. The charges from −2 to +2 were tried. The screened hybrid is a single point on HSE06's structure. It is r²SCAN with a share of exact exchange that follows the sheet's calculated screening, from 13% at short range to 100% at long range. Spin–orbit coupling is only in the values that name it, which are single points with any moment along the normal. Each listed charge's lowest state in the main cell was tested by our DFT code's search for lower electronic states. A charged cell is corrected to a lone defect by our own form of the dielectric-slab correction (after Komsa and others, Phys. Rev. X 4, 031044), with r²SCAN+rVV10's static polarisabilities and the far atoms' potentials.", "lab_check_and_known_error": "This kind missed its lab check for levels, sites and ionisation energies, and passed it for the type of doping. The levels were measured by tunnelling in Mo and W dichalcogenides on substrates, while these sheets are free, and are themselves uncertain by 0.1 to 0.35 eV. With spin–orbit shifts added, HSE06's one-electron levels missed 21 measured depths by 0.30 eV on average (14% of the gap, against a mark of 10%), mostly by being shallower, and ordered 87% of clearly different pairs rightly. Its charge transition levels missed 12 by 0.29 eV (15%), the screened hybrid's by 0.27 (14%), and both ordered only 55% rightly. HSE06 had the measured type of doping in 24 of 26 cases, and the site, shape or spin in 10 of 14, some of them measured on thicker crystals, and two hosts' ionisation energies missed by 3% on average. Before doubtful measurements were set aside those were 25 of 29, 10 of 15 and, for three hosts, 6%. No formation energy was checked against a measurement. In r²SCAN+rVV10, and mostly in Mo and W dichalcogenides, a cell about twice as large moved formation energies and levels by 0.02 eV on average (under 1% of the mean energy or gap), though a shallow carrier's can move by 0.2. In that functional VASP repeated 49 formation energies to 0.02 eV on average (0.7% of their mean size), and 99 levels to under 0.01 eV (0.3% of the gap). In 59 cases from across this kind, a search with three times the starts found an HSE06 state that was over 0.1 eV lower (4% of a typical gap) at 10 of 195 charges, by up to 0.85 eV, though at none in a Mo or W dichalcogenide.", "definitions": "A defect counts as named while its guests stay near their sites and no other atom leaves its own by most of a bond. Other defects of the same atoms, such as swaps, weren't searched in full. Charge transition levels are thermodynamic, between the lowest shapes and spins found at each charge, and include the weakly screened energy of charging a sheet in vacuum. Of the band gaps, only the screened hybrid's and G₀W₀'s have that energy too, so a level just beyond another method's edge (a negative depth) can be inside a free sheet's gap. The screened hybrid's depths can be a few tenths of an eV too large, as its gap is mostly wider than G₀W₀'s and lacks spin–orbit coupling. A substrate or a dielectric would narrow the gap, and make donors and acceptors shallower. A carrier spreads over the cell if its mean weight on the outer half of the atoms is over 60% of that on all. A charge that is only such a carrier isn't counted, and a method that doesn't hold a charge has no value for its levels. A defect that is positive at mid-gap acts as a donor, and one that is negative as an acceptor, while a neutral one may still be a deep trap. There two charges are given where a level lies within 0.1 eV, and a neutral defect's spread carrier counts as given up. The screening length is 2π times the in-plane polarisability. One-electron levels are Kohn–Sham eigenvalues above that method's valence band, aligned by the far atoms with no charge correction. They're among the ten bands on either side of the last filled one, less those that spread over the cell. Without spin or spin–orbit coupling each holds two electrons. HSE06's solid reservoirs have r²SCAN+rVV10's cells, which are scaled to its own minimum unless they hold layers, chains or molecules. In a limit that is rich in one of the host's elements, the monolayer sets the other's, and no further compound is considered. A method in which the monolayer is unstable against its elements has no such limits. Heights count from the bent sheet, and nearest atoms are in Å from the defect's middle, with z along the normal. Moments are Hirshfeld's. A small v is a vacancy.", "notes": ["HSE06 suits metals poorly, so its formation energies that rest on metallic Pt are less sure, though the levels don't rest on that. In HSE06, r²SCAN+rVV10 and rev-vdW-DF2 that metal has a cohesion of about 4.9, 6.1 and 5.9 eV an atom.", "At the charge +1, HSE06 didn't hold a further hole at the defect.", "In HSE06 the level to the charge -2 lies well inside the conduction band, and isn't listed.", "In HSE06 and the screened hybrid the charge +2 isn't listed as stable, since it's the lowest only at Fermi levels where the perfect sheet itself traps carriers, or within 0.05 eV of those.", "In the screened hybrid the charge -1 is stable over less than 0.15 eV, which is within the method's error."], "host_values": {"lattice_constants_Å": {"HSE06": [3.66], "r²SCAN+rVV10": [3.655], "rev-vdW-DF2": [3.683]}, "bonds_in_HSE06_Å": {"Sn–S": [2.56]}, "band_gap_eV": {"HSE06": 2.52, "screened hybrid": 3.58, "r²SCAN+rVV10": 1.95, "rev-vdW-DF2": 1.48, "r²SCAN+rVV10 with spin–orbit coupling": 1.96, "G₀W₀ from r²SCAN, on HSE06's structure": 3.38}, "valence_band_from_the_vacuum_eV": {"HSE06": -7.44, "screened hybrid": -8.03, "r²SCAN+rVV10": -7.11, "rev-vdW-DF2": -6.95, "r²SCAN+rVV10 with spin–orbit coupling": -7.11}, "static_screening_length_in_r²SCAN+rVV10_Å": 46.2, "carriers_trapped_by_the_perfect_sheet": {"about": "In the same cells and methods, the sheet with no defect was searched for a pair of holes or of electrons that traps itself, from joined atoms and broken bonds, and in HSE06 for a single carrier, from a few distortions. A positive depth means that they are lower trapped than in the band, and a negative one that the state is metastable. No barrier to trapping was calculated, and none of this was checked against a measurement.", "states": [{"carriers": "two holes", "structure_in_HSE06": "Of the host's atoms, these have drawn together: S–S from 3.66 to 2.11 Å. Of the host's atoms, these have drawn apart: S–Sn from 2.56 to 3.73 Å and S–Sn from 2.56 to 3.74 Å. The sheet bends by 0.2 Å across the cell.", "transition": "(+2/0)", "above_the_valence_band_eV": {"HSE06": 0.08, "screened hybrid": 0.51, "r²SCAN+rVV10": -0.37}}]}, "formation_energy_eV_per_formula_unit": {"HSE06": -1.36, "r²SCAN+rVV10": -1.38, "rev-vdW-DF2": -1.11}}, "formation_energy_when_neutral_eV": {"from fcc Pt and α-Sn": {"HSE06": -0.4, "r²SCAN+rVV10": -0.06, "rev-vdW-DF2": -0.28}, "on the two limits": "They are lower bounds, since a guest's own compounds with the host's elements may form first, which can raise them by several eV.", "Sn-rich, with Pt from fcc Pt": {"HSE06": -0.4, "r²SCAN+rVV10": -0.06, "rev-vdW-DF2": -0.28}, "S-rich, with Pt from fcc Pt": {"HSE06": -1.76, "r²SCAN+rVV10": -1.44, "rev-vdW-DF2": -1.39}}, "charge_with_the_Fermi_level_at_mid_gap": {"HSE06": "0", "screened hybrid": "0", "r²SCAN+rVV10": "0", "rev-vdW-DF2": "0"}, "charges_stable_within_the_gap": {"HSE06": [0], "screened hybrid": [0, -1]}, "charge_transition_levels": [{"transition": "(+2/0)", "from_the_vacuum_eV": {"HSE06": -7.37, "screened hybrid": -7.52, "r²SCAN+rVV10": -7.5, "rev-vdW-DF2": -7.39, "r²SCAN+rVV10 with spin–orbit coupling": -7.5}, "above_the_valence_band_eV": {"HSE06": 0.08, "screened hybrid": 0.51, "r²SCAN+rVV10": -0.39, "rev-vdW-DF2": -0.45, "r²SCAN+rVV10 with spin–orbit coupling": -0.39}, "below_the_conduction_band_eV": {"HSE06": 2.45, "screened hybrid": 3.07, "r²SCAN+rVV10": 2.34, "rev-vdW-DF2": 1.93, "r²SCAN+rVV10 with spin–orbit coupling": 2.34}, "notes_on_the_results": {"caution": ["In HSE06 and the screened hybrid the perfect sheet's own level for trapped holes is deeper than this one or within 0.2 eV of it, so in this step the defect holds them little better, if at all."]}}, {"transition": "(0/-1)", "from_the_vacuum_eV": {"HSE06": -4.42, "screened hybrid": -4.51}, "above_the_valence_band_eV": {"HSE06": 3.03, "screened hybrid": 3.52}, "below_the_conduction_band_eV": {"HSE06": -0.5, "screened hybrid": 0.06}}], "agreement_of_the_methods": "HSE06, r²SCAN+rVV10 and rev-vdW-DF2 agree on the sign of the formation energy from the elements, and span 0.34 eV, or 85% of the largest. HSE06, screened hybrid, r²SCAN+rVV10 and rev-vdW-DF2 agree on its charge at mid-gap. From the vacuum, the 4 functionals' (+2/0) levels span 0.15 eV, or 6% of HSE06's gap. From the vacuum, the 2 functionals' (0/-1) levels span 0.09 eV, or 4% of HSE06's gap.", "states": [{"charge": 2, "method": "HSE06", "net_spin_μB": 0, "structure": "One Pt lies on a site of Sn, with 6 S at 2.37 (×5) and 2.40 Å. Of the host's atoms, these have drawn together: S–S from 3.66 to 2.04 Å. Of the host's atoms, these have drawn apart: S–Sn from 2.56 to 3.73 Å and S–Sn from 2.56 to 3.74 Å.", "Bader_charges_e": ["Pt +0.49"], "one_electron_levels_in_the_gap_eV": {"HSE06": ["2.40: empty, 70% on S, 21% on Sn, 9% on Pt"], "r²SCAN+rVV10 with spin–orbit coupling": ["1.72 (×2): empty"]}, "charge_correction_eV": 2.4, "nearest_atoms": ["Pt 0.00 0.00 -0.04", "S -1.77 -1.02 1.22", "S 1.73 1.00 -1.30", "S 1.63 -0.99 1.36", "S -0.04 1.91 1.37", "S -1.55 0.29 -1.81", "S -0.53 -1.48 -1.82", "Sn 3.66 0.01 0.07", "Sn 1.84 3.16 0.07", "Sn -3.77 -0.15 -0.11", "Sn -2.02 -3.19 -0.11", "Sn -1.82 3.36 0.28", "Sn 2.01 -3.26 0.28"]}, {"charge": 0, "method": "HSE06", "net_spin_μB": 0, "structure": "One Pt lies on a site of Sn, with 6 S at 2.39 Å.", "Bader_charges_e": ["Pt +0.55"], "one_electron_levels_in_the_gap_eV": {"HSE06": [], "r²SCAN+rVV10 with spin–orbit coupling": []}, "nearest_atoms": ["Pt 0.00 0.00 0.00", "S 0.00 -1.96 -1.35", "S 1.70 0.98 -1.35", "S 1.70 -0.98 1.36", "S -1.70 0.98 -1.35", "S 0.00 1.96 1.36", "S -1.70 -0.98 1.36", "Sn -1.82 3.16 0.01", "Sn 3.64 0.00 0.00", "Sn 1.82 3.16 0.00", "Sn -1.82 -3.15 0.01", "Sn -3.64 0.00 0.01", "Sn 1.82 -3.16 0.00"]}, {"charge": -1, "method": "HSE06", "net_spin_μB": 1, "structure": "One Pt lies on a site of Sn, with 6 S at 2.38 (×4) and 2.66 (×2) Å.", "largest_moments_μB": ["Pt 0.43", "S 0.21", "S 0.21"], "Bader_charges_e": ["Pt +0.48"], "one_electron_levels_in_the_gap_eV": {"HSE06": ["0.08 (×2): up, filled, 87% on S, 8% on Sn, 5% on Pt", "1.87: up, filled, 66% on S, 30% on Pt", "0.04 (×2): down, filled, 87% on S, 7% on Pt, 6% on Sn", "0.10 (×2): down, filled, 86% on S, 8% on Pt, 8% on Sn", "0.26: down, filled, 92% on S, 5% on Sn"]}, "charge_correction_eV": 0.61, "nearest_atoms": ["Pt 0.00 0.00 0.00", "S 1.69 1.03 -1.32", "S 1.69 -1.03 1.32", "S -1.69 -1.03 1.31", "S -1.69 1.03 -1.32", "S 0.00 2.17 1.54", "S 0.00 -2.17 -1.54", "Sn 3.60 0.00 0.00", "Sn -3.60 0.00 0.00", "Sn -1.79 3.15 0.09", "Sn 1.79 -3.15 -0.10", "Sn 1.79 3.15 0.09", "Sn -1.79 -3.15 -0.10"]}], "lowest_neutral_shapes_of_the_search": [{"method": "r²SCAN+rVV10, roughly, in the small cell", "above_the_lowest_eV": 0.0, "net_spin_μB": 0, "structure": "One Pt lies on a site of Sn, with 6 S at 2.40 Å."}, {"method": "r²SCAN+rVV10, roughly, in the small cell", "above_the_lowest_eV": 2.48, "net_spin_μB": 0, "structure": "One S lies 0.66 Å beyond the sheet's outer plane of atoms, with 1 S at 2.04 Å and 1 Sn at 2.47 Å. One Pt lies 0.06 Å along the normal and 0.07 Å sideways from a site of Sn, with 4 S at 2.33 (×2) and 2.34 (×2) Å. From it, that site's other neighbours are 1 S at 3.07 Å. A site of S is empty, and around it Sn–Sn is 3.90 Å, against 3.66 Å in the perfect sheet. Those two sites are 2.57 Å apart. Of the host's atoms, these have drawn apart: S–Sn from 2.57 to 3.29 Å."}], "run_times": ["r²SCAN+rVV10 single point in our DFT code (36 atoms): 12 s on 4 vCPUs (AMD EPYC).", "r²SCAN+rVV10 rough relaxations of the search, up to eight in turn, in our DFT code, 14 runs (36 atoms): 19 to 692 s each on 4 vCPUs (AMD EPYC 9755).", "relaxations with a learned potential, and not DFT (36 atoms): 9 s on one shared H100.", "r²SCAN+rVV10 single point in our DFT code, 5 runs (108 atoms): 35 to 141 s each on 16 vCPUs (AMD EPYC, AMD EPYC 9755).", "r²SCAN+rVV10 relaxation in our DFT code, 7 runs (108 atoms): 197 to 541 s each on 16 vCPUs (AMD EPYC 9755).", "HSE06 single point in our DFT code (108 atoms): 14 s on one H100.", "HSE06 relaxation in our DFT code, 8 runs (108 atoms): 11 to 33 s each on one H100.", "HSE06 search for a lower electronic state in our DFT code, 4 runs (108 atoms): 30 to 32 s each on one H100.", "r²SCAN+rVV10 search for a lower electronic state in our DFT code, 3 runs (108 atoms): 445 to 497 s each on 16 vCPUs (AMD EPYC 9755).", "screened hybrid single point in our DFT code (108 atoms): 28 s on one H200.", "screened hybrid single point with a search for a lower electronic state in our DFT code, 4 runs (108 atoms): 54 to 125 s each on one H100.", "rev-vdW-DF2 single point in our DFT code (108 atoms): 23 s on 16 vCPUs (AMD EPYC).", "rev-vdW-DF2 relaxation with a search for a lower electronic state in our DFT code, 4 runs (108 atoms): 131 to 341 s each on 16 vCPUs (AMD EPYC 9755).", "r²SCAN+rVV10 spin–orbit single point in our DFT code (108 atoms): 14 s on one H200.", "r²SCAN+rVV10 spin–orbit single point with a search for a lower electronic state in our DFT code, 3 runs (108 atoms): 19 to 25 s each on one H100."]}